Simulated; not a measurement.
{"formula": "Tl5AsS4Cl2", "space_group": "Amm2", "property": "orbital make-up of the electronic states", "method": {"name": "r²SCAN+rVV10, with Löwdin's projections of the states", "program": "our DFT code", "known_error": "In our tests on 61 crystals, our DFT code and VASP agreed within 0.05 eV on a centre and 1 point on a share nine times in ten, but another choice of orbitals often changes a share by 10 to 60% of itself, and typically moves a centre by 0.1 eV, or by 0.3 for an early metal's d and 0.7 for a metal's p."}, "notes": ["Our DFT code projects the states on free atoms' orbitals, made orthogonal by Löwdin's method, and our own script averages over energy, so counts and shares are approximate.", "A shell's centre is the mean energy of the middle 80% of its filled states, over all its element's atoms, and its marks are the means around their 10% and 90% points. Its count includes its share of the bonds, so a formally empty shell has one too.", "Energies are from the valence-band top, and states are counted down to −17 eV. A shell may have gaps between its marks, so its centre is a mean and needn't be a level. Weight in a distant band can pull a mark far out, and the centre too.", "The shares of the highest filled and the lowest empty state are means over any states that are degenerate with them. Those within 0.3 eV can differ, since a flatter band nearby can outweigh that state.", "The rest of the states lies in shells that aren't named, such as most elements' outer s, or in no orbital, as between the atoms.", "These states are calculated without spin–orbit coupling, which would split Tl 6p.", "The remaining notes are on the crystal's structure and ground state.", "Without spin–orbit coupling, the gap in r²SCAN+rVV10 of a halide of Tl or Pb is typically about 10% too narrow."], "caution": "The crystal's structure or ground state is in some doubt; see the notes after the results.", "structure": {"cell": {"a": 9.625, "b": 9.601, "c": 7.545}, "sites": [["Tl", "2a", 0, 0, 0], ["Tl", "8f", 0.256, 0.184, 0.4121], ["As", "2b", 0.5, 0, 0.8588], ["S", "4c", 0.3125, 0, 0.0223], ["S", "4e", 0.5, 0.1874, 0.6984], ["Cl", "4d", 0, 0.197, 0.6921]], "relaxed_in": "r²SCAN+rVV10", "starting_structure": "a calculated one from the Alexandria database"}, "values": {"filled_shells": {"Tl 6s": {"electrons_per_atom": 1.9, "centre_eV": -4.11, "lower_mark_eV": -5.8, "upper_mark_eV": -0.8}, "Tl 6p": {"electrons_per_atom": 0.9, "centre_eV": null, "lower_mark_eV": null, "upper_mark_eV": -1.2}, "As 4s": {"electrons_per_atom": 1.4, "centre_eV": -13.05, "lower_mark_eV": -15.6, "upper_mark_eV": -8.4}, "As 4p": {"electrons_per_atom": 2.7, "centre_eV": null, "lower_mark_eV": null, "upper_mark_eV": -3.7}, "S 3p": {"electrons_per_atom": 4.5, "centre_eV": -2.31, "lower_mark_eV": null, "upper_mark_eV": -0.7}, "Cl 3p": {"electrons_per_atom": 5.4, "centre_eV": -2.45, "lower_mark_eV": -4.3, "upper_mark_eV": -1.2}}, "shares_within_0.3_eV_of_the_valence_band_top_percent": {"S 3p": 51, "Tl 6s": 28, "Cl 3p": 15, "Tl 6p": 4, "the rest": 2}, "shares_within_0.3_eV_of_the_conduction_band_bottom_percent": {"S 3p": 40, "Tl 6p": 27, "As 4s": 19, "Tl 6s": 2, "Cl 3p": 2, "As 4p": 1, "the rest": 9}, "shares_of_the_highest_filled_state_percent": {"Tl 6s": 40, "S 3p": 36, "Cl 3p": 21, "Tl 6p": 2, "the rest": 2}, "shares_of_the_lowest_empty_state_percent": {"S 3p": 34, "Tl 6p": 32, "As 4s": 18, "Tl 6s": 2, "Cl 3p": 1, "As 4p": 1, "the rest": 11}}, "ground_state": {"method": "r²SCAN+rVV10", "program": "our DFT code", "energy_above_hull_meV_per_atom": 42, "magnetic_order": "none"}, "notes_on_the_results": {"notes": ["Part of Tl 6p lies far down, among the s bands, which pull its lower mark down to −13.8 eV, and can pull its centre too, which comes out at −4.38 eV, so neither is given as a value.", "Part of As 4p lies far down, among the s bands, which pull its lower mark down to −12.8 eV, and can pull its centre too, which comes out at −6.92 eV, so neither is given as a value.", "Part of S 3p lies far down, among the s bands, which pull its lower mark down to −5.8 eV, so that isn't given as a value.", "The remaining notes are on the crystal's structure and ground state.", "The crystal's relaxation moved far from the starting structure."]}, "run_times": {"this_property": ["Our DFT code, r²SCAN+rVV10 single point with density of states (12 atoms, 75 k-points, 600-point k-mesh for the density of states): 66 s on 16 vCPUs (Intel Xeon)."]}}